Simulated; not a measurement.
{"formula": "Ti3Co2In3", "space_group": "P-62m", "property": "altermagnetism and spin splitting", "method": {"name": "r²SCAN", "program": "dft", "known_error": "Its classing of a given order agreed with a second analysis for all 137 antiferromagnets in our tests, and r²SCAN overstated the largest splitting by 40% in the one metal that we set against photoemission (Yang et al., arXiv:2405.12575)."}, "notes": ["The remaining notes are on the crystal's structure and ground state.", "r²SCAN puts the magnetic metals Cr, Fe and Co too low in energy beside many of their compounds, so one that has been made can seem unstable, most of all where that element is among its competing phases.", "r²SCAN can give a metal moments that are too large, or that the real one lacks, and can choose the wrong order."], "values": {"is_altermagnet": true, "largest_spin_moment_within_a_sphere_μB": 1.27, "wave_type": "i", "mean_splitting_in_the_top_1_eV_of_filled_states_eV": 0.012, "mean_splitting_in_the_bottom_1_eV_of_empty_states_eV": 0.01, "largest_splitting_in_those_filled_states_eV": 0.118, "largest_spin_polarisation_of_a_current_percent": 0, "is_clearly_below_other_sorts_of_order": null, "best_other_order_less_best_altermagnet_meV_per_magnetic_atom": 27}, "structure": {"cell": {"a": 7.08, "c": 3.069}, "sites": [["Ti", "3f", 0.422, 0, 0], ["Co", "2d", "1/3", "2/3", 0.5], ["In", "3g", 0.7603, 0, 0.5]], "relaxed_in": "r²SCAN", "starting_structure": "a calculated one, made by putting other elements into a structure from the Materials Project or the Crystallography Open Database and relaxing it with the learned potential PET-OMat"}, "ground_state": {"method": "r²SCAN", "program": "dft", "energy_above_hull_meV_per_atom": 44, "magnetic_order": "antiferromagnetic"}, "notes_on_the_results": {"notes": ["In the calculated order, spins are parallel out to 3.07 Å, and opposed in all of the Co–Co pairs at 4.09 Å and in all at 5.11 Å. The real crystal's pattern can be another.", "It is an altermagnet, of i-wave type. No translation or inversion takes one spin's atoms to the other's, but a twofold rotation does. So the two spins' bands are split, with a sign that changes across six surfaces through Γ. Of the orders that were searched, the best that isn't an altermagnet lies 27 meV per Co higher. That compares the best order of each sort on the structure and k-points of the search's rougher runs, and so leaves out what each gains by relaxing. An order that alternates from cell to cell is no altermagnet. For each of the 3 distinct ways to double the cell, the one that is most like this order was also run, with no atom moved from this order's own relaxed structure. The lowest of those, which alternates across the (100) planes, lies 27 meV per Co higher. The energy that is given for the best other order counts the lowest of the doubled cells too.", "The splittings leave out spin–orbit coupling, and are between each band and the same band of the other spin at its k-point. A mean splitting is over a mesh of 1,009 k-points that is skewed to keep off the planes where symmetry allows no splitting. The largest splitting found in the top 1 eV of the filled states is 0.12 eV, between −1.10 and −0.99 eV from the Fermi level, at a point near k = (0.37, 0.14, 0.18). Bands are paired in order of energy, which understates a splitting where they cross. By its symmetry, a current is unpolarised in every direction. Here k is in the reciprocal axes of the conventional cell."]}, "run_times": {"this_property": ["r²SCAN single point with band energies (8 atoms, 784 k-points, bands at 504 k-points, spin-polarised): 36 s on 16 vCPUs (AMD EPYC).", "r²SCAN single point, 3 runs (spin-polarised): from 30 s (8 atoms, 432 k-points) to 58 s (16 atoms, 6×6×6 k-mesh) on 4 vCPUs (AMD EPYC), summing to 2.4 min.", "r²SCAN single point, 3 runs (16 atoms, 216 k-points, spin-polarised): 31 to 35 s each on 16 vCPUs (AMD EPYC), summing to 99 s.", "Together these used 46 vCPU-minutes."]}}